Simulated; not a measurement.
{"formula": "SrTaGe3", "space_group": "P6_3/mmc", "property": "Bader charges", "method": {"name": "r²SCAN, with Bader's analysis of the density", "program": "our DFT code", "known_error": "In our tests on over 100 crystals, our DFT code's and VASP's mean charges of an element differed by 0.01 e in the median, and by about 0.3 e at most, in perchlorates, where our DFT code's match a calculation with all the electrons."}, "notes": ["A Bader charge is not an oxidation state: in a salt it's usually smaller, and in an alloy it also counts how the atoms share the space.", "Our own script averages the atoms' charges, and gives any maximum of the density on a bond between two like atoms of a non-metal or metalloid to those atoms.", "Electrons between the atoms, as in an electride, count as an atom's unless the density has a maximum there.", "The values leave out spin–orbit coupling."], "values": {"mean_charges_e": {"Sr": 1.38, "Ta": 0.92, "Ge": -0.77}, "mean_basin_volumes_Å3": {"Sr": 17.9, "Ta": 16.8, "Ge": 23.6}}, "structure": {"cell": {"a": 6.381, "c": 5.974}, "sites": [["Sr", "2c", "1/3", "2/3", 0.25], ["Ta", "2a", 0, 0, 0], ["Ge", "6h", 0.801, 0.602, 0.25]], "relaxed_in": "r²SCAN", "starting_structure": "a calculated one from the Alexandria database"}, "ground_state": {"method": "r²SCAN", "program": "our DFT code", "energy_above_hull_meV_per_atom": 46, "magnetic_order": "none"}, "run_times": {"this_property": ["Our DFT code, r²SCAN single point with Bader charges (10 atoms, 576 k-points): 29 s on 4 vCPUs (AMD EPYC)."]}}